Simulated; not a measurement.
{"formula": "Cu3SiSe4", "space_group": "I-42m", "property": "plasma frequency and Fermi velocity", "method": {"name": "r²SCAN", "program": "The DFT code and BoltzTraP2 26.3.1", "known_error": "In our tests on 28 metals, its plasma frequencies missed the measured ones by 13% in the median and were mostly too high, most of all in the magnets Fe and FeSn, at 1.7 and 2.6 times the measured."}, "notes": ["BoltzTraP2 interpolated the bands from 153 irreducible k-points. The sums over the Fermi surface are at 300 K, without spin–orbit coupling. The plasma frequency is Drude's, unscreened. All electrons are taken to have one mean free path λ, which isn't calculated. Correlations that make electrons heavier are left out."], "values": {"plasma_frequency_eV": 2.72, "rms_fermi_velocity_1e5_m_per_s": 2.87, "resistivity_times_mean_free_path_1e-16_ohm_m2": 21.2, "lowest_plasma_frequency_eV": 2.65, "highest_plasma_frequency_eV": 2.76, "resistivity_times_mean_free_path_along_best_axis_1e-16_ohm_m2": 19.8, "resistivity_times_mean_free_path_along_worst_axis_1e-16_ohm_m2": 24.7}, "structure": {"cell": {"a": 5.467, "c": 10.981}, "sites": [["Cu", "2a", 0, 0, 0], ["Cu", "4d", 0, 0.5, 0.25], ["Si", "2b", 0, 0, 0.5], ["Se", "8i", 0.243, 0.243, 0.3769]], "relaxed_in": "r²SCAN", "starting_structure": "a calculated one from the Open Quantum Materials Database"}, "ground_state": {"method": "r²SCAN", "program": "dft", "energy_above_hull_meV_per_atom": 0, "magnetic_order": "none"}, "notes_on_the_results": {"notes": ["The plasma frequency is 2.76 eV in the ab plane and 2.65 along c, with a root mean square of 2.72. On their own k-mesh, these sums have 0.70 states per eV and atom at the Fermi level.", "The resistivity times λ is 19.8 × 10⁻¹⁶ Ω m² in the ab plane and 24.7 along c, with a harmonic mean of 21.2."]}, "run_times": {"this_property": ["r²SCAN single point with band energies, 2 runs (8 atoms, 245 k-points): 22 s (bands at 50 k-points) and 35 s (bands at 153 k-points) on 4 vCPUs (AMD EPYC).", "r²SCAN single point with band energies (8 atoms, 245 k-points, bands at 320 k-points): 21 s on 16 vCPUs (AMD EPYC).", "BoltzTraP2, band interpolation and Boltzmann transport, 2 runs (8 atoms): 4 s (3 bands, 50 irreducible k-points) and 4 s (4 bands, 153 irreducible k-points) on 4 vCPUs (AMD EPYC).", "Together these used 9.9 vCPU-minutes."]}}